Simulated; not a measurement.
{"formula": "LaEuPt2Ge4", "space_group": "Amm2", "property": "plasma frequency and Fermi velocity", "method": {"name": "r²SCAN", "program": "The DFT code and BoltzTraP2 26.3.1", "known_error": "In our tests on 28 metals, its plasma frequencies missed the measured ones by 13% in the median and were mostly too high, most of all in the magnets Fe and FeSn, at 1.7 and 2.6 times the measured."}, "notes": ["BoltzTraP2 interpolated the bands from 3807 irreducible k-points. The sums over the Fermi surface are at 300 K, without spin–orbit coupling. The plasma frequency is Drude's, unscreened. All electrons are taken to have one mean free path λ, which isn't calculated. Correlations that make electrons heavier are left out.", "These are the figures of the magnetic order that is given, and can change much with that order.", "The remaining notes are on the crystal's structure and ground state.", "r²SCAN puts Eu's filled 4f levels too high, which narrows the gap of a compound of divalent Eu or closes it, and its volume can be 5% too small.", "r²SCAN can choose the wrong magnetic order in a metal."], "values": {"plasma_frequency_eV": 3.2, "rms_fermi_velocity_1e5_m_per_s": 3.91, "resistivity_times_mean_free_path_1e-16_ohm_m2": 21.2, "lowest_plasma_frequency_eV": 2.0, "highest_plasma_frequency_eV": 3.78, "resistivity_times_mean_free_path_along_best_axis_1e-16_ohm_m2": 15.8, "resistivity_times_mean_free_path_along_worst_axis_1e-16_ohm_m2": 43.4}, "structure": {"cell": {"a": 4.404, "b": 4.415, "c": 17.302}, "sites": [["La", "2a", 0, 0, 0], ["Eu", "2b", 0.5, 0, 0.2166], ["Pt", "2a", 0, 0, 0.7884], ["Pt", "2b", 0.5, 0, 0.4299], ["Ge", "2a", 0, 0, 0.3583], ["Ge", "2a", 0, 0, 0.6465], ["Ge", "2b", 0.5, 0, 0.5725], ["Ge", "2b", 0.5, 0, 0.8576]], "relaxed_in": "r²SCAN", "starting_structure": "a calculated one from the Open Quantum Materials Database"}, "ground_state": {"method": "r²SCAN", "program": "dft", "energy_above_hull_meV_per_atom": 0, "magnetic_order": "antiferromagnetic"}, "notes_on_the_results": {"notes": ["The plasma frequency is 3.78 eV along a, 3.51 along b and 2.00 along c, with a root mean square of 3.20. On their own k-mesh, these sums have 0.54 states per eV and atom at the Fermi level.", "The resistivity times λ is 15.8 × 10⁻¹⁶ Ω m² along a, 18.2 along b and 43.4 along c, with a harmonic mean of 21.2."]}, "run_times": {"this_property": ["r²SCAN single point with band energies, 19 runs (16 atoms, 288 k-points, spin-polarised): from 52 s (bands at 78 k-points) to 11 min (bands at 476 k-points) on 16 vCPUs, summing to 66 min.", "BoltzTraP2, band interpolation and Boltzmann transport, 4 runs (16 atoms, 24 bands): from 8 s (78 irreducible k-points) to 21 s (1,397 irreducible k-points) on 4 vCPUs (AMD EPYC), summing to 45 s.", "BoltzTraP2, band interpolation and Boltzmann transport (16 atoms, 24 bands, 3,807 irreducible k-points): 39 s on 32 vCPUs (AMD EPYC).", "Together these used 18 vCPU-hours."]}}